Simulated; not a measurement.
{"formula": "SbAs", "space_group": "R3m", "property": "plasma frequency and Fermi velocity", "method": {"name": "r²SCAN+rVV10", "program": "The DFT code and BoltzTraP2 26.3.1", "known_error": "In our tests on 28 metals, its plasma frequencies missed the measured ones by 13% in the median and were mostly too high, most of all in the magnets Fe and FeSn, at 1.7 and 2.6 times the measured."}, "notes": ["BoltzTraP2 interpolated the bands from 8672 irreducible k-points. The sums over the Fermi surface are at 300 K, without spin–orbit coupling. The plasma frequency is Drude's, unscreened. All electrons are taken to have one mean free path λ, which isn't calculated. Correlations that make electrons heavier are left out."], "structure": {"cell": {"a": 4.056, "c": 10.891}, "sites": [["Sb", "3a", 0, 0, 0], ["As", "3a", 0, 0, 0.461]], "relaxed_in": "r²SCAN+rVV10", "starting_structure": "a calculated one from the Materials Project"}, "values": {"plasma_frequency_eV": 2.17, "rms_fermi_velocity_1e5_m_per_s": 7.45, "resistivity_times_mean_free_path_1e-16_ohm_m2": 81.3, "lowest_plasma_frequency_eV": 2.12, "highest_plasma_frequency_eV": 2.26, "resistivity_times_mean_free_path_along_best_axis_1e-16_ohm_m2": 72.9, "resistivity_times_mean_free_path_along_worst_axis_1e-16_ohm_m2": 86.3}, "ground_state": {"method": "r²SCAN+rVV10", "program": "dft", "energy_above_hull_meV_per_atom": 0, "magnetic_order": "none"}, "notes_on_the_results": {"notes": ["The plasma frequency is 2.12 eV in the ab plane and 2.26 along c, with a root mean square of 2.17. On their own k-mesh, these sums have 0.084 states per eV and atom at the Fermi level.", "The resistivity times λ is 86.3 × 10⁻¹⁶ Ω m² in the ab plane and 72.9 along c, with a harmonic mean of 81.3."]}, "run_times": {"this_property": ["r²SCAN+rVV10 single point with band energies, 7 runs (2 atoms, 1,024 k-points): from 10 s (bands at 189 k-points) to 22 s (bands at 1,064 k-points) on 4 vCPUs (AMD EPYC), summing to 98 s.", "r²SCAN+rVV10 single point with band energies, 3 runs (2 atoms, 1,024 k-points): from 11 s (bands at 3,009 k-points) to 17 s (bands at 4,336 k-points) on 16 vCPUs (AMD EPYC), summing to 43 s.", "BoltzTraP2, band interpolation and Boltzmann transport, 4 runs (2 atoms, 3 bands): from 6 s (189 irreducible k-points) to 52 s (3,009 irreducible k-points) on 4 vCPUs (Intel Xeon), summing to 73 s.", "BoltzTraP2, band interpolation and Boltzmann transport (2 atoms, 3 bands, 8,672 irreducible k-points): 4.9 min on 32 vCPUs (Intel Xeon).", "Together these used 3.0 vCPU-hours."]}}